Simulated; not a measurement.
{"formula": "Sc2ZrIn", "space_group": "P4/mmm", "property": "magnetic ground state among collinear orders", "method": {"name": "r²SCAN", "program": "dft", "known_error": "On metals with no moment on V to Ni or in an f shell in our tests, it told rightly whether a magnet has a net moment or is an antiferromagnet in 4 of 7, gave moments to 7 of 18 that have no magnetic order, and made weak magnets' moments several times too large. Its competing phases and elements may have used any of our builds. Put on one zero, their energies agreed within 0.13 meV per atom in nine of ten, but about one magnetic run in fifty ended in another state."}, "notes": ["The moments are spins alone, and a site's is that within a sphere whose radius is about 0.4 of its atom's shortest bond.", "The polarisation is averaged over about 0.1 eV.", "r²SCAN can give a metal moments that are too large, or that the real one lacks, and can choose the wrong order."], "caution": "Some of these results are doubtful; see the notes after them.", "values": {"magnetic_order": "ferromagnetic", "kind_of_order_is_decided_in_this_method": true, "net_moment_μB_per_formula_unit": 2.38, "magnetisation_T": 0.3, "site_moments_μB": {"Sc": 0.46, "Zr": 0.83, "In": -0.07}, "spin_polarisation_at_fermi_level_percent": 12, "list_of_orders": [{"order": "parallel spins", "energy_meV_per_magnetic_atom": 0}, {"order": "spins opposed in 1/3 of the Sc–Sc pairs at 4.51 Å (0.5 μB on only half of the Sc and no moment on Zr)", "energy_meV_per_magnetic_atom": 18.1}, {"order": "spins opposed in 1/3 of the Zr–Zr pairs at 4.51 Å (no moment on Sc)", "energy_meV_per_magnetic_atom": 19.4}]}, "structure": {"cell": {"a": 4.509, "c": 4.522}, "sites": [["Sc", "2e", 0, 0.5, 0.5], ["Zr", "1a", 0, 0, 0], ["In", "1c", 0.5, 0.5, 0]], "relaxed_in": "r²SCAN", "starting_structure": "a calculated one from the Alexandria database"}, "ground_state": {"method": "r²SCAN", "program": "dft", "energy_above_hull_meV_per_atom": 44}, "notes_on_the_results": {"notes": ["By their coarse meshes of k-points, the list's energies can be several meV off.", "This is the lowest state found from 11 collinear starts. The list's distances and energies, per Sc or Zr atom, are from rougher runs with fewer k-points, on the structure relaxed from parallel spins. With the two compared states relaxed and with the full k-points, the best other state lies 16.3 meV per Sc or Zr atom higher. The list leaves out further states, from +19.4 up."]}}